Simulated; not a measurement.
{"subject": "A step of wet etching: the Si–N bond of Si(NH₂)₂F–NHSiH₃, attacked in water by HF, with 3 further water molecules", "context": "The cluster is a free molecule that stands for one site of silicon nitride, with no lattice to hold it. The etchant is met in dilute HF. Clusters and etchants are crossed systematically, so this needn't be a workable etch, and one step's rate isn't a film's etch rate.", "cluster_smiles": "N[Si:1](N)(F)[NH:2][SiH3]", "etchant_smiles": "[FH:3]", "numbered_atoms": "1 is the centre, 2 leaves it, and 3 or an atom like it attacks. Protons on N, O, S and halogens are free to move, so the names are of the starting forms.", "total_charge": 0, "method": {"search": "A learned potential (OrbMol-v2), with a correction for the solvent that we fitted to DFT, searched at random for the complexes, intermediates and saddles, with protons passing directly or by way of the other molecules. It kept only paths on which the named etchant breaks the named bond, though a water may bind the centre too, and which leave the cluster's other bonds whole. So an attack by another of the molecules, on another bond or on a capping group may be faster. Most of that search ran on a quicker network that we taught to copy the potential, which then refined the lowest. All structures are closed shells, so no path by way of radicals, or of the solid's own electrons and holes, was searched.", "structures_and_vibrations": "B3LYP-D4 in PySCF, in a C-PCM continuum of water with SMD's radii (but at least 2 Å for metals), then converged the lowest candidates, followed each saddle downhill to both its ends by relaxations in short steps, and gave the vibrations, by differences of its forces. Its basis is def2-SVP on H to F, and def2-TZVP on heavier atoms without the main groups' f functions, with diffuse functions on N, chalcogens and halogens. Every structure, vibration and energy here is from DFT or beyond. ", "energies": "Final energies are single points by PySCF, in the def2-TZVPD basis with density fitting, in SMD's continuum of water at 25 °C, with SMD18's radii for Br and I and at least 2 Å for each metal. Elements past Kr have def2's scalar-relativistic core potentials, and there is no other relativity, no spin–orbit coupling and no counterpoise correction. The second continuum is C-PCM, with 1.2 times the van der Waals radii (1.32 Å for H, and at least 2.4 Å for metals) and no surface tensions. The values in a vacuum are on the same structures. There most ions with two or more negative charges don't bind their last electrons, which only the basis holds in. CCSD(T) is a composite estimate of its basis limit in a vacuum, with ωB97M-V's solvation energy added: Hartree–Fock in quadruple zeta, MP2's correlation extrapolated from triple and quadruple zeta (both by PySCF), and Psi4's DLPNO-CCSD(T) less its local MP2 in triple zeta, with its normal cut-offs, but for a tight one on pairs and looser ones on triples. The bases are jun-cc-pV(n+d)Z for H, B to F and Al to Cl, cc-pwCVnZ for the d block, and aug-cc-pwCVnZ less its highest diffuse shell for the heavier p block, with core potentials from Cu on. The d block's outer cores and the heavier p block's d shells are correlated, and other cores are frozen. On 14 small reactions of ours, the local approximation was 0.014 eV (0.6% of their mean size) from canonical CCSD(T) on average, and at most 0.04 eV (3%), and bound every complex a little too weakly.", "charges_and_bond_orders": "Charges, Wiberg's bond orders (both in intrinsic atomic orbitals) and frontier levels are ωB97M-V's in SMD. Atoms are numbered by their lines in that point's own structure, and angles are in degrees.", "free_energies": "A free energy adds to each method's energy the zero-point and thermal terms of a rigid rotor and harmonic oscillator, with Grimme's free-rotor entropy for soft modes, at 1 mol/L. Each state is the lowest arrangement that was found for it, with no symmetry number or entropy of conformers, so values are for one bond. Changes of conformer and of hydrogen bonds, the moves of protons away from an intermediate's centre or within the reactants' and products' complexes, and a metal's uptake of water are all taken to be fast.", "barriers_and_rates": "The barrier is the largest rise in free energy along the path, from the separate reactants, their complex, or any intermediate that is reached before that rise's top. B3LYP-D4, with estimated thermal terms, judges which minima off the path are so reached. But where such a minimum seemed deep enough to raise the barrier, and its way in lay within about 30 kJ/mol of that top, ωB97M-V at 25 °C settles it for all methods. Every method's barrier is along the path that is lowest by ωB97M-V, which needn't be its own lowest. Rates are Eyring's, with no tunnelling or recrossing. The continuum is that of pure water at 25 °C at every temperature, which is a rough stand-in for a hot or concentrated bath, and its own entropy is counted in the energy. Bringing molecules together costs a gas's entropy here, so a barrier from the separate reactants probably grows too fast with temperature, by roughly 15 kJ/mol in 100 K, and these rates give no reliable activation energy."}, "known_errors": "These calculations missed their check against measurements, in every method. On 31 measured rates of molecules in water, ωB97M-V's barriers are 13 kJ/mol (17%) off on average, which is over a hundredfold in rate. It orders 49 of 53 clearly different pairs of molecules' rates rightly, but its differences are about as far off as the measured ones are large. Against 19 etch rates of Si, Ge and their compounds, each taken as one site's barrier, it's 27 kJ/mol (30%) off, and orders only 16 of 21 clear pairs rightly, so it doesn't predict selectivities. Its 22 activation energies are 30 kJ/mol (51%) too low on average. No molecule tested an oxidation, fluoride's attack on Si, or any bond of Si or Ge but Si–O, and nothing tested HfO₂, ZrO₂, a low-k film or any III–V compound but AlN. For Si–N bonds, ωB97M-V's barriers are 38 kJ/mol (40%) too low on average against six etch rates of silicon nitride, and they wrongly make it faster than silica in dilute HF. In our own tests, three new searches in place of the one, with an earlier and less thorough way of following them up, moved 102 barriers by 4 kJ/mol (6%) on average, 13 of them by over 10, and by at most 26. Converging and vibrating the structures again in a triple-zeta basis on every atom moved 21 smaller cases' barriers by 1.2 kJ/mol (1.4%) on average, and by at most 4. The forces leave out the grid's response. Adding it, on a finer grid, moved 34 structures' free energies by 0.3 kJ/mol on average (0.4% of a typical barrier), and by at most 3.", "separate_reactants": {"about": "The zero of every level is the cluster alone at 1 mol/L, and the etchant together with its waters at 1 mol/L, each in the continuum.", "cluster": {"centre": "Si2", "centre's_charge": 1.85, "centre's_neighbours": [{"atoms": "Si2–N5", "group": "NH(Si), which leaves", "length_ang": 1.715, "bond_order": 0.76, "charge": -1.21, "hydrogen_bonds_accepted": 0}, {"atoms": "Si2–N1", "group": "NH₂", "length_ang": 1.704, "bond_order": 0.82, "charge": -1.06, "hydrogen_bonds_accepted": 0, "angle_from_the_leaving_atom": 121}, {"atoms": "Si2–N3", "group": "NH₂", "length_ang": 1.691, "bond_order": 0.86, "charge": -1.05, "hydrogen_bonds_accepted": 0, "angle_from_the_leaving_atom": 106}, {"atoms": "Si2–F4", "group": "F", "length_ang": 1.635, "bond_order": 0.59, "charge": -0.6, "hydrogen_bonds_accepted": 0, "angle_from_the_leaving_atom": 104}], "highest_filled_eV": -9.524, "lowest_empty_eV": 0.815}, "etchant_with_its_waters": {"molecules": "HF + 3 H₂O", "highest_filled_eV": -11.694}}, "mechanism": "associative: the centre takes a new group, and the bond breaks afterwards", "lowest_path_found": [{"point": "the reactants' complex", "molecules": "Si₂H₉N₃F⁺ + F⁻ + 3 H₂O", "free_energy_at_25_C_kJ_per_mol": {"ωB97M-V": 20.2, "PBE0-D3(BJ)": 13.4, "r²SCAN-D4": 11.2, "LC-ωPBE-D3(BJ)": 17.7, "CCSD(T)": 25.1, "ωB97M-V in C-PCM": 27.8}, "energy_without_thermal_terms_by_ωB97M-V_kJ_per_mol": -46.5, "centre": "Si2", "centre's_charge": 1.89, "centre's_neighbours": [{"atoms": "Si2–N5", "group": "NH(Si), which leaves", "length_ang": 1.675, "bond_order": 0.88, "charge": -1.2, "hydrogen_bonds_accepted": 0}, {"atoms": "Si2–N1", "group": "NH₂", "length_ang": 1.686, "bond_order": 0.88, "charge": -1.03, "hydrogen_bonds_accepted": 1, "angle_from_the_leaving_atom": 114}, {"atoms": "Si2–N3", "group": "NH₃", "length_ang": 1.812, "bond_order": 0.58, "charge": -0.83, "hydrogen_bonds_accepted": 0, "angle_from_the_leaving_atom": 113}, {"atoms": "Si2–F4", "group": "F", "length_ang": 1.614, "bond_order": 0.63, "charge": -0.57, "hydrogen_bonds_accepted": 0, "angle_from_the_leaving_atom": 108}]}, {"point": "saddle 1", "what": "Between the two ends of its descents, Si2–F7 forms.", "unstable_mode_per_cm": "96i", "that_mode_mostly_changes": ["Si2–F7"], "free_energy_at_25_C_kJ_per_mol": {"ωB97M-V": 25.1, "PBE0-D3(BJ)": 26.7, "r²SCAN-D4": 20.7, "LC-ωPBE-D3(BJ)": 24.3, "CCSD(T)": 32.2, "ωB97M-V in C-PCM": 33.4}, "energy_without_thermal_terms_by_ωB97M-V_kJ_per_mol": -36.8, "centre": "Si2", "centre's_charge": 1.89, "centre's_neighbours": [{"atoms": "Si2–N5", "group": "NH(Si), which leaves", "length_ang": 1.688, "bond_order": 0.83, "charge": -1.2, "hydrogen_bonds_accepted": 0}, {"atoms": "Si2–N1", "group": "NH₃", "length_ang": 1.823, "bond_order": 0.55, "charge": -0.8, "hydrogen_bonds_accepted": 0, "angle_from_the_leaving_atom": 111}, {"atoms": "Si2–N3", "group": "NH₂", "length_ang": 1.679, "bond_order": 0.89, "charge": -1.05, "hydrogen_bonds_accepted": 0, "angle_from_the_leaving_atom": 123}, {"atoms": "Si2–F4", "group": "F", "length_ang": 1.621, "bond_order": 0.61, "charge": -0.59, "hydrogen_bonds_accepted": 0, "angle_from_the_leaving_atom": 106}, {"atoms": "Si2–F7", "group": "F", "length_ang": 2.689, "bond_order": 0.08, "charge": -0.72, "hydrogen_bonds_accepted": 2, "angle_from_the_leaving_atom": 82}]}, {"point": "intermediate 1", "what": "an adduct", "molecules": "Si₂H₉N₃F₂ + 3 H₂O", "free_energy_at_25_C_kJ_per_mol": {"ωB97M-V": -48.6, "PBE0-D3(BJ)": -46.6, "r²SCAN-D4": -52.1, "LC-ωPBE-D3(BJ)": -48.2, "CCSD(T)": -48.4, "ωB97M-V in C-PCM": -45.1}, "energy_without_thermal_terms_by_ωB97M-V_kJ_per_mol": -120.5, "centre": "Si2", "centre's_charge": 1.86, "centre's_neighbours": [{"atoms": "Si2–N5", "group": "NH(Si), which leaves", "length_ang": 1.725, "bond_order": 0.77, "charge": -1.19, "hydrogen_bonds_accepted": 0}, {"atoms": "Si2–N1", "group": "NH₃", "length_ang": 1.97, "bond_order": 0.44, "charge": -0.78, "hydrogen_bonds_accepted": 0, "angle_from_the_leaving_atom": 90}, {"atoms": "Si2–N3", "group": "NH₂", "length_ang": 1.738, "bond_order": 0.76, "charge": -1.02, "hydrogen_bonds_accepted": 1, "angle_from_the_leaving_atom": 124}, {"atoms": "Si2–F4", "group": "F", "length_ang": 1.709, "bond_order": 0.49, "charge": -0.64, "hydrogen_bonds_accepted": 0, "angle_from_the_leaving_atom": 91}, {"atoms": "Si2–F7", "group": "F", "length_ang": 1.653, "bond_order": 0.57, "charge": -0.61, "hydrogen_bonds_accepted": 0, "angle_from_the_leaving_atom": 118}], "imaginary_modes_counted_as_real_per_cm": ["34i"]}, {"point": "saddle 2", "what": "Between the two ends of its descents, Si2–O10 forms.", "unstable_mode_per_cm": "79i", "that_mode_mostly_changes": ["Si2–O10"], "free_energy_at_25_C_kJ_per_mol": {"ωB97M-V": 6.2, "PBE0-D3(BJ)": 13.3, "r²SCAN-D4": 1.3, "LC-ωPBE-D3(BJ)": 10.6, "CCSD(T)": 11.5, "ωB97M-V in C-PCM": 8.0}, "energy_without_thermal_terms_by_ωB97M-V_kJ_per_mol": -66.7, "centre": "Si2", "centre's_charge": 1.85, "centre's_neighbours": [{"atoms": "Si2–N5", "group": "NH(Si), which leaves", "length_ang": 1.763, "bond_order": 0.68, "charge": -1.21, "hydrogen_bonds_accepted": 0}, {"atoms": "Si2–N1", "group": "NH₃", "length_ang": 1.959, "bond_order": 0.45, "charge": -0.75, "hydrogen_bonds_accepted": 0, "angle_from_the_leaving_atom": 93}, {"atoms": "Si2–N3", "group": "NH₂", "length_ang": 1.797, "bond_order": 0.67, "charge": -0.98, "hydrogen_bonds_accepted": 1, "angle_from_the_leaving_atom": 105}, {"atoms": "Si2–F4", "group": "F", "length_ang": 1.693, "bond_order": 0.5, "charge": -0.63, "hydrogen_bonds_accepted": 0, "angle_from_the_leaving_atom": 96}, {"atoms": "Si2–F7", "group": "F", "length_ang": 1.686, "bond_order": 0.52, "charge": -0.64, "hydrogen_bonds_accepted": 0, "angle_from_the_leaving_atom": 99}, {"atoms": "Si2–O10", "group": "OH₂", "length_ang": 2.305, "bond_order": 0.2, "charge": -0.73, "hydrogen_bonds_accepted": 0, "angle_from_the_leaving_atom": 169}]}, {"point": "intermediate 2", "what": "an adduct", "molecules": "Si₂H₁₁N₃OF₂ + 2 H₂O", "free_energy_at_25_C_kJ_per_mol": {"ωB97M-V": 2.9, "PBE0-D3(BJ)": 8.9, "r²SCAN-D4": -4.0, "LC-ωPBE-D3(BJ)": 5.7, "CCSD(T)": 9.3, "ωB97M-V in C-PCM": 4.7}, "energy_without_thermal_terms_by_ωB97M-V_kJ_per_mol": -72.6, "centre": "Si2", "centre's_charge": 1.83, "centre's_neighbours": [{"atoms": "Si2–N5", "group": "NH(Si), which leaves", "length_ang": 1.775, "bond_order": 0.66, "charge": -1.2, "hydrogen_bonds_accepted": 0}, {"atoms": "Si2–N1", "group": "NH₃", "length_ang": 1.99, "bond_order": 0.43, "charge": -0.75, "hydrogen_bonds_accepted": 0, "angle_from_the_leaving_atom": 92}, {"atoms": "Si2–N3", "group": "NH₂", "length_ang": 1.816, "bond_order": 0.65, "charge": -0.97, "hydrogen_bonds_accepted": 1, "angle_from_the_leaving_atom": 99}, {"atoms": "Si2–F4", "group": "F", "length_ang": 1.708, "bond_order": 0.5, "charge": -0.65, "hydrogen_bonds_accepted": 0, "angle_from_the_leaving_atom": 97}, {"atoms": "Si2–F7", "group": "F", "length_ang": 1.704, "bond_order": 0.48, "charge": -0.64, "hydrogen_bonds_accepted": 0, "angle_from_the_leaving_atom": 94}, {"atoms": "Si2–O10", "group": "OH₂", "length_ang": 2.008, "bond_order": 0.34, "charge": -0.7, "hydrogen_bonds_accepted": 0, "angle_from_the_leaving_atom": 173}]}, {"point": "saddle 3", "what": "Between the two ends of its descents, H13 moves from O8 to N3, H20 moves from O9 to O8 and H24 moves from O10 to O9.", "unstable_mode_per_cm": "1014i", "that_mode_mostly_changes": ["N3–H13", "O8–H13"], "free_energy_at_25_C_kJ_per_mol": {"ωB97M-V": 7.1, "PBE0-D3(BJ)": 5.8, "r²SCAN-D4": -10.1, "LC-ωPBE-D3(BJ)": 4.2, "CCSD(T)": 15.9, "ωB97M-V in C-PCM": 11.7}, "energy_without_thermal_terms_by_ωB97M-V_kJ_per_mol": -61.6, "centre": "Si2", "centre's_charge": 1.84, "centre's_neighbours": [{"atoms": "Si2–N5", "group": "NH(Si), which leaves", "length_ang": 1.773, "bond_order": 0.67, "charge": -1.2, "hydrogen_bonds_accepted": 0}, {"atoms": "Si2–N1", "group": "NH₃", "length_ang": 1.973, "bond_order": 0.44, "charge": -0.75, "hydrogen_bonds_accepted": 0, "angle_from_the_leaving_atom": 92}, {"atoms": "Si2–N3", "group": "NH₂", "length_ang": 1.854, "bond_order": 0.58, "charge": -0.88, "hydrogen_bonds_accepted": 1, "angle_from_the_leaving_atom": 98}, {"atoms": "Si2–F4", "group": "F", "length_ang": 1.698, "bond_order": 0.51, "charge": -0.65, "hydrogen_bonds_accepted": 0, "angle_from_the_leaving_atom": 96}, {"atoms": "Si2–F7", "group": "F", "length_ang": 1.696, "bond_order": 0.49, "charge": -0.64, "hydrogen_bonds_accepted": 0, "angle_from_the_leaving_atom": 93}, {"atoms": "Si2–O10", "group": "OH₂", "length_ang": 1.97, "bond_order": 0.36, "charge": -0.7, "hydrogen_bonds_accepted": 0, "angle_from_the_leaving_atom": 175}], "other_changing_bonds": [{"atoms": "N3–H13", "length_ang": 1.3, "bond_order": 0.43}, {"atoms": "O8–H13", "length_ang": 1.219, "bond_order": 0.43}, {"atoms": "O9–H20", "length_ang": 1.021, "bond_order": 0.67}, {"atoms": "O9–H24", "length_ang": 1.555, "bond_order": 0.18}, {"atoms": "O10–H24", "length_ang": 1.024, "bond_order": 0.65}]}, {"point": "intermediate 3", "what": "an adduct", "molecules": "Si₂H₁₁N₃OF₂ + 2 H₂O", "free_energy_at_25_C_kJ_per_mol": {"ωB97M-V": -85.3, "PBE0-D3(BJ)": -76.4, "r²SCAN-D4": -87.7, "LC-ωPBE-D3(BJ)": -86.9, "CCSD(T)": -83.9, "ωB97M-V in C-PCM": -77.8}, "energy_without_thermal_terms_by_ωB97M-V_kJ_per_mol": -160.0, "centre": "Si2", "centre's_charge": 1.84, "centre's_neighbours": [{"atoms": "Si2–N5", "group": "NH(Si), which leaves", "length_ang": 1.781, "bond_order": 0.65, "charge": -1.2, "hydrogen_bonds_accepted": 0}, {"atoms": "Si2–N1", "group": "NH₃", "length_ang": 1.962, "bond_order": 0.44, "charge": -0.75, "hydrogen_bonds_accepted": 0, "angle_from_the_leaving_atom": 93}, {"atoms": "Si2–N3", "group": "NH₃", "length_ang": 1.964, "bond_order": 0.44, "charge": -0.75, "hydrogen_bonds_accepted": 0, "angle_from_the_leaving_atom": 93}, {"atoms": "Si2–F4", "group": "F", "length_ang": 1.716, "bond_order": 0.48, "charge": -0.64, "hydrogen_bonds_accepted": 0, "angle_from_the_leaving_atom": 90}, {"atoms": "Si2–F7", "group": "F", "length_ang": 1.724, "bond_order": 0.49, "charge": -0.65, "hydrogen_bonds_accepted": 0, "angle_from_the_leaving_atom": 179}, {"atoms": "Si2–O10", "group": "OH", "length_ang": 1.759, "bond_order": 0.56, "charge": -0.87, "hydrogen_bonds_accepted": 2, "angle_from_the_leaving_atom": 91}]}, {"point": "saddle 4", "what": "Between the two ends of its descents, H20 moves from O8 to N5.", "unstable_mode_per_cm": "736i", "that_mode_mostly_changes": ["O8–H20", "N5–H20"], "free_energy_at_25_C_kJ_per_mol": {"ωB97M-V": -41.2, "PBE0-D3(BJ)": -42.4, "r²SCAN-D4": -57.6, "LC-ωPBE-D3(BJ)": -46.9, "CCSD(T)": -36.4, "ωB97M-V in C-PCM": -33.4}, "energy_without_thermal_terms_by_ωB97M-V_kJ_per_mol": -118.9, "note": "By ωB97M-V, with the thermal terms, it lies under a neighbouring minimum, and so is no barrier from that side.", "centre": "Si2", "centre's_charge": 1.85, "centre's_neighbours": [{"atoms": "Si2–N5", "group": "NH₂(Si), which leaves", "length_ang": 1.913, "bond_order": 0.51, "charge": -1.03, "hydrogen_bonds_accepted": 0}, {"atoms": "Si2–N1", "group": "NH₃", "length_ang": 1.935, "bond_order": 0.47, "charge": -0.77, "hydrogen_bonds_accepted": 0, "angle_from_the_leaving_atom": 92}, {"atoms": "Si2–N3", "group": "NH₃", "length_ang": 1.952, "bond_order": 0.45, "charge": -0.75, "hydrogen_bonds_accepted": 0, "angle_from_the_leaving_atom": 91}, {"atoms": "Si2–F4", "group": "F", "length_ang": 1.723, "bond_order": 0.47, "charge": -0.64, "hydrogen_bonds_accepted": 0, "angle_from_the_leaving_atom": 87}, {"atoms": "Si2–F7", "group": "F", "length_ang": 1.699, "bond_order": 0.51, "charge": -0.65, "hydrogen_bonds_accepted": 0, "angle_from_the_leaving_atom": 175}, {"atoms": "Si2–O9", "group": "OH", "length_ang": 1.708, "bond_order": 0.64, "charge": -0.97, "hydrogen_bonds_accepted": 0, "angle_from_the_leaving_atom": 93}], "other_changing_bonds": [{"atoms": "N5–H20", "length_ang": 1.208, "bond_order": 0.52}, {"atoms": "O8–H20", "length_ang": 1.328, "bond_order": 0.34}]}, {"point": "intermediate 4", "what": "an adduct", "molecules": "Si₂H₁₂N₃OF₂⁺ + OH⁻ + H₂O", "free_energy_at_25_C_kJ_per_mol": {"ωB97M-V": -36.3, "PBE0-D3(BJ)": -35.6, "r²SCAN-D4": -49.2, "LC-ωPBE-D3(BJ)": -41.1, "CCSD(T)": -31.8, "ωB97M-V in C-PCM": -27.4}, "energy_without_thermal_terms_by_ωB97M-V_kJ_per_mol": -121.0, "centre": "Si2", "centre's_charge": 1.86, "centre's_neighbours": [{"atoms": "Si2–N5", "group": "NH₂(Si), which leaves", "length_ang": 1.956, "bond_order": 0.46, "charge": -0.97, "hydrogen_bonds_accepted": 0}, {"atoms": "Si2–N1", "group": "NH₃", "length_ang": 1.92, "bond_order": 0.48, "charge": -0.78, "hydrogen_bonds_accepted": 0, "angle_from_the_leaving_atom": 91}, {"atoms": "Si2–N3", "group": "NH₃", "length_ang": 1.95, "bond_order": 0.46, "charge": -0.75, "hydrogen_bonds_accepted": 0, "angle_from_the_leaving_atom": 90}, {"atoms": "Si2–F4", "group": "F", "length_ang": 1.691, "bond_order": 0.52, "charge": -0.64, "hydrogen_bonds_accepted": 0, "angle_from_the_leaving_atom": 175}, {"atoms": "Si2–F7", "group": "F", "length_ang": 1.718, "bond_order": 0.48, "charge": -0.63, "hydrogen_bonds_accepted": 0, "angle_from_the_leaving_atom": 86}, {"atoms": "Si2–O10", "group": "OH", "length_ang": 1.701, "bond_order": 0.65, "charge": -0.97, "hydrogen_bonds_accepted": 0, "angle_from_the_leaving_atom": 92}]}, {"point": "saddle 5", "what": "Between the two ends of its descents, H12 moves from N1 to O9.", "unstable_mode_per_cm": "1008i", "that_mode_mostly_changes": ["N1–H12", "O9–H12"], "free_energy_at_25_C_kJ_per_mol": {"ωB97M-V": -32.0, "PBE0-D3(BJ)": -31.7, "r²SCAN-D4": -46.3, "LC-ωPBE-D3(BJ)": -36.0, "CCSD(T)": -25.2, "ωB97M-V in C-PCM": -25.2}, "energy_without_thermal_terms_by_ωB97M-V_kJ_per_mol": -105.6, "centre": "Si2", "centre's_charge": 1.85, "centre's_neighbours": [{"atoms": "Si2–N5", "group": "NH₂(Si), which leaves", "length_ang": 2.022, "bond_order": 0.41, "charge": -0.94, "hydrogen_bonds_accepted": 0}, {"atoms": "Si2–N1", "group": "NH₂", "length_ang": 1.848, "bond_order": 0.58, "charge": -0.89, "hydrogen_bonds_accepted": 1, "angle_from_the_leaving_atom": 91}, {"atoms": "Si2–N3", "group": "NH₃", "length_ang": 1.971, "bond_order": 0.44, "charge": -0.75, "hydrogen_bonds_accepted": 0, "angle_from_the_leaving_atom": 88}, {"atoms": "Si2–F4", "group": "F", "length_ang": 1.699, "bond_order": 0.51, "charge": -0.65, "hydrogen_bonds_accepted": 0, "angle_from_the_leaving_atom": 172}, {"atoms": "Si2–F7", "group": "F", "length_ang": 1.723, "bond_order": 0.48, "charge": -0.64, "hydrogen_bonds_accepted": 0, "angle_from_the_leaving_atom": 85}, {"atoms": "Si2–O10", "group": "OH", "length_ang": 1.709, "bond_order": 0.64, "charge": -0.97, "hydrogen_bonds_accepted": 0, "angle_from_the_leaving_atom": 90}], "other_changing_bonds": [{"atoms": "N1–H12", "length_ang": 1.309, "bond_order": 0.42}, {"atoms": "O9–H12", "length_ang": 1.205, "bond_order": 0.44}]}, {"point": "intermediate 5", "what": "an adduct", "molecules": "Si₂H₁₁N₃OF₂ + 2 H₂O", "free_energy_at_25_C_kJ_per_mol": {"ωB97M-V": -50.0, "PBE0-D3(BJ)": -42.1, "r²SCAN-D4": -52.7, "LC-ωPBE-D3(BJ)": -51.7, "CCSD(T)": -46.9, "ωB97M-V in C-PCM": -42.1}, "energy_without_thermal_terms_by_ωB97M-V_kJ_per_mol": -126.8, "centre": "Si2", "centre's_charge": 1.84, "centre's_neighbours": [{"atoms": "Si2–N5", "group": "NH₂(Si), which leaves", "length_ang": 1.982, "bond_order": 0.42, "charge": -0.92, "hydrogen_bonds_accepted": 0}, {"atoms": "Si2–N1", "group": "NH₃", "length_ang": 1.966, "bond_order": 0.44, "charge": -0.75, "hydrogen_bonds_accepted": 0, "angle_from_the_leaving_atom": 173}, {"atoms": "Si2–N3", "group": "NH₂", "length_ang": 1.804, "bond_order": 0.64, "charge": -1.0, "hydrogen_bonds_accepted": 1, "angle_from_the_leaving_atom": 92}, {"atoms": "Si2–F4", "group": "F", "length_ang": 1.709, "bond_order": 0.5, "charge": -0.65, "hydrogen_bonds_accepted": 0, "angle_from_the_leaving_atom": 88}, {"atoms": "Si2–F7", "group": "F", "length_ang": 1.724, "bond_order": 0.49, "charge": -0.65, "hydrogen_bonds_accepted": 0, "angle_from_the_leaving_atom": 87}, {"atoms": "Si2–O10", "group": "OH", "length_ang": 1.748, "bond_order": 0.56, "charge": -0.89, "hydrogen_bonds_accepted": 1, "angle_from_the_leaving_atom": 92}]}, {"point": "saddle 6", "what": "Between the two ends of its descents, Si2–N5 breaks.", "unstable_mode_per_cm": "87i", "that_mode_mostly_changes": ["Si2–N5"], "free_energy_at_25_C_kJ_per_mol": {"ωB97M-V": -33.5, "PBE0-D3(BJ)": -24.7, "r²SCAN-D4": -36.5, "LC-ωPBE-D3(BJ)": -29.4, "CCSD(T)": -29.3, "ωB97M-V in C-PCM": -28.3}, "energy_without_thermal_terms_by_ωB97M-V_kJ_per_mol": -104.3, "centre": "Si2", "centre's_charge": 1.89, "centre's_neighbours": [{"atoms": "Si2–N5", "group": "NH₂(Si), which leaves", "length_ang": 2.694, "bond_order": 0.13, "charge": -0.99, "hydrogen_bonds_accepted": 0}, {"atoms": "Si2–N1", "group": "NH₃", "length_ang": 1.929, "bond_order": 0.48, "charge": -0.76, "hydrogen_bonds_accepted": 0, "angle_from_the_leaving_atom": 74}, {"atoms": "Si2–N3", "group": "NH₂", "length_ang": 1.76, "bond_order": 0.71, "charge": -1.01, "hydrogen_bonds_accepted": 1, "angle_from_the_leaving_atom": 173}, {"atoms": "Si2–F4", "group": "F", "length_ang": 1.677, "bond_order": 0.53, "charge": -0.64, "hydrogen_bonds_accepted": 0, "angle_from_the_leaving_atom": 82}, {"atoms": "Si2–F7", "group": "F", "length_ang": 1.69, "bond_order": 0.52, "charge": -0.63, "hydrogen_bonds_accepted": 0, "angle_from_the_leaving_atom": 84}, {"atoms": "Si2–O10", "group": "OH", "length_ang": 1.705, "bond_order": 0.66, "charge": -0.87, "hydrogen_bonds_accepted": 1, "angle_from_the_leaving_atom": 78}]}, {"point": "the products' complex", "molecules": "SiH₈N₂O₂F₂ + SiH₅N + H₂O", "free_energy_at_25_C_kJ_per_mol": {"ωB97M-V": -110.7, "PBE0-D3(BJ)": -100.0, "r²SCAN-D4": -115.2, "LC-ωPBE-D3(BJ)": -108.9, "CCSD(T)": -109.0, "ωB97M-V in C-PCM": -106.8}, "energy_without_thermal_terms_by_ωB97M-V_kJ_per_mol": -188.1, "centre": "Si2", "centre's_charge": 1.89, "centre's_neighbours": [{"atoms": "Si2–N5", "group": "NH₂(Si), which leaves", "length_ang": 4.069, "bond_order": 0, "charge": -1.02, "hydrogen_bonds_accepted": 1}, {"atoms": "Si2–N1", "group": "NH₃", "length_ang": 1.959, "bond_order": 0.43, "charge": -0.76, "hydrogen_bonds_accepted": 0}, {"atoms": "Si2–N3", "group": "NH₃", "length_ang": 1.935, "bond_order": 0.46, "charge": -0.76, "hydrogen_bonds_accepted": 0}, {"atoms": "Si2–F4", "group": "F", "length_ang": 1.723, "bond_order": 0.49, "charge": -0.66, "hydrogen_bonds_accepted": 0}, {"atoms": "Si2–F7", "group": "F", "length_ang": 1.708, "bond_order": 0.49, "charge": -0.66, "hydrogen_bonds_accepted": 0}, {"atoms": "Si2–O8", "group": "OH", "length_ang": 1.747, "bond_order": 0.57, "charge": -0.91, "hydrogen_bonds_accepted": 1}, {"atoms": "Si2–O10", "group": "OH", "length_ang": 1.725, "bond_order": 0.6, "charge": -0.97, "hydrogen_bonds_accepted": 0}]}], "another_path": {"mechanism": "associative: the centre takes a new group, and the bond breaks afterwards", "points": ["the reactants' complex", "saddle 1", "intermediate 1", {"point": "saddle 7", "what": "Between the two ends of its descents, H20 moves from O10 to O8 and H25 moves from N3 to O10.", "unstable_mode_per_cm": "690i", "that_mode_mostly_changes": ["O10–H20", "O8–H20"], "free_energy_at_25_C_kJ_per_mol": {"ωB97M-V": 26.0, "PBE0-D3(BJ)": 18.3, "r²SCAN-D4": 7.0, "LC-ωPBE-D3(BJ)": 23.4, "CCSD(T)": 34.9, "ωB97M-V in C-PCM": 33.2}, "energy_without_thermal_terms_by_ωB97M-V_kJ_per_mol": -38.6, "note": "By ωB97M-V, with the thermal terms, it lies under a neighbouring minimum, and so is no barrier from that side.", "centre": "Si2", "centre's_charge": 1.83, "centre's_neighbours": [{"atoms": "Si2–N5", "group": "NH(Si), which leaves", "length_ang": 1.779, "bond_order": 0.67, "charge": -1.16, "hydrogen_bonds_accepted": 1}, {"atoms": "Si2–N1", "group": "NH₂", "length_ang": 1.718, "bond_order": 0.82, "charge": -1.04, "hydrogen_bonds_accepted": 0, "angle_from_the_leaving_atom": 122}, {"atoms": "Si2–N3", "group": "NH₂", "length_ang": 1.784, "bond_order": 0.67, "charge": -0.96, "hydrogen_bonds_accepted": 1, "angle_from_the_leaving_atom": 117}, {"atoms": "Si2–F4", "group": "F", "length_ang": 1.738, "bond_order": 0.45, "charge": -0.65, "hydrogen_bonds_accepted": 0, "angle_from_the_leaving_atom": 90}, {"atoms": "Si2–F7", "group": "F", "length_ang": 1.766, "bond_order": 0.43, "charge": -0.64, "hydrogen_bonds_accepted": 1, "angle_from_the_leaving_atom": 90}], "other_changing_bonds": [{"atoms": "N3–H25", "length_ang": 1.531, "bond_order": 0.25}, {"atoms": "O8–H20", "length_ang": 1.181, "bond_order": 0.45}, {"atoms": "O10–H20", "length_ang": 1.241, "bond_order": 0.39}, {"atoms": "O10–H25", "length_ang": 1.072, "bond_order": 0.59}]}, {"point": "intermediate 6", "what": "an adduct", "molecules": "Si₂H₈N₃F₂⁻ + H₃O⁺ + 2 H₂O", "free_energy_at_25_C_kJ_per_mol": {"ωB97M-V": 28.5, "PBE0-D3(BJ)": 23.7, "r²SCAN-D4": 14.0, "LC-ωPBE-D3(BJ)": 28.2, "CCSD(T)": 35.5, "ωB97M-V in C-PCM": 36.2}, "energy_without_thermal_terms_by_ωB97M-V_kJ_per_mol": -42.9, "centre": "Si2", "centre's_charge": 1.83, "centre's_neighbours": [{"atoms": "Si2–N5", "group": "NH(Si), which leaves", "length_ang": 1.797, "bond_order": 0.64, "charge": -1.13, "hydrogen_bonds_accepted": 1}, {"atoms": "Si2–N1", "group": "NH₂", "length_ang": 1.719, "bond_order": 0.82, "charge": -1.04, "hydrogen_bonds_accepted": 0, "angle_from_the_leaving_atom": 119}, {"atoms": "Si2–N3", "group": "NH₂", "length_ang": 1.765, "bond_order": 0.71, "charge": -0.99, "hydrogen_bonds_accepted": 1, "angle_from_the_leaving_atom": 116}, {"atoms": "Si2–F4", "group": "F", "length_ang": 1.738, "bond_order": 0.45, "charge": -0.65, "hydrogen_bonds_accepted": 0, "angle_from_the_leaving_atom": 89}, {"atoms": "Si2–F7", "group": "F", "length_ang": 1.768, "bond_order": 0.43, "charge": -0.64, "hydrogen_bonds_accepted": 1, "angle_from_the_leaving_atom": 89}]}, {"point": "saddle 8", "what": "Between the two ends of its descents, H21 moves from O8 to N5.", "unstable_mode_per_cm": "275i", "that_mode_mostly_changes": ["N5–H21", "O8–H21"], "free_energy_at_25_C_kJ_per_mol": {"ωB97M-V": 26.0, "PBE0-D3(BJ)": 20.6, "r²SCAN-D4": 10.7, "LC-ωPBE-D3(BJ)": 24.9, "CCSD(T)": 32.9, "ωB97M-V in C-PCM": 32.7}, "energy_without_thermal_terms_by_ωB97M-V_kJ_per_mol": -42.8, "note": "By ωB97M-V, with the thermal terms, it lies under a neighbouring minimum, and so is no barrier from that side.", "centre": "Si2", "centre's_charge": 1.83, "centre's_neighbours": [{"atoms": "Si2–N5", "group": "NH(Si), which leaves", "length_ang": 1.809, "bond_order": 0.61, "charge": -1.11, "hydrogen_bonds_accepted": 1}, {"atoms": "Si2–N1", "group": "NH₂", "length_ang": 1.716, "bond_order": 0.82, "charge": -1.04, "hydrogen_bonds_accepted": 0, "angle_from_the_leaving_atom": 118}, {"atoms": "Si2–N3", "group": "NH₂", "length_ang": 1.761, "bond_order": 0.72, "charge": -1.0, "hydrogen_bonds_accepted": 1, "angle_from_the_leaving_atom": 116}, {"atoms": "Si2–F4", "group": "F", "length_ang": 1.736, "bond_order": 0.45, "charge": -0.65, "hydrogen_bonds_accepted": 0, "angle_from_the_leaving_atom": 89}, {"atoms": "Si2–F7", "group": "F", "length_ang": 1.764, "bond_order": 0.43, "charge": -0.64, "hydrogen_bonds_accepted": 1, "angle_from_the_leaving_atom": 89}], "other_changing_bonds": [{"atoms": "N5–H21", "length_ang": 1.454, "bond_order": 0.29}, {"atoms": "O8–H21", "length_ang": 1.112, "bond_order": 0.54}]}, {"point": "intermediate 7", "what": "an adduct", "molecules": "Si₂H₉N₃F₂ + 3 H₂O", "free_energy_at_25_C_kJ_per_mol": {"ωB97M-V": -10.1, "PBE0-D3(BJ)": -7.5, "r²SCAN-D4": -12.5, "LC-ωPBE-D3(BJ)": -8.9, "CCSD(T)": -8.3, "ωB97M-V in C-PCM": -5.4}, "energy_without_thermal_terms_by_ωB97M-V_kJ_per_mol": -82.1, "centre": "Si2", "centre's_charge": 1.84, "centre's_neighbours": [{"atoms": "Si2–N5", "group": "NH₂(Si), which leaves", "length_ang": 1.882, "bond_order": 0.5, "charge": -0.95, "hydrogen_bonds_accepted": 0}, {"atoms": "Si2–N1", "group": "NH₂", "length_ang": 1.736, "bond_order": 0.77, "charge": -1.0, "hydrogen_bonds_accepted": 1, "angle_from_the_leaving_atom": 114}, {"atoms": "Si2–N3", "group": "NH₂", "length_ang": 1.708, "bond_order": 0.83, "charge": -1.03, "hydrogen_bonds_accepted": 0, "angle_from_the_leaving_atom": 114}, {"atoms": "Si2–F4", "group": "F", "length_ang": 1.713, "bond_order": 0.48, "charge": -0.66, "hydrogen_bonds_accepted": 0, "angle_from_the_leaving_atom": 88}, {"atoms": "Si2–F7", "group": "F", "length_ang": 1.74, "bond_order": 0.45, "charge": -0.63, "hydrogen_bonds_accepted": 1, "angle_from_the_leaving_atom": 87}]}, {"point": "saddle 9", "what": "Between the two ends of its descents, Si2–N5 breaks.", "unstable_mode_per_cm": "84i", "that_mode_mostly_changes": ["Si2–N5"], "free_energy_at_25_C_kJ_per_mol": {"ωB97M-V": -8.2, "PBE0-D3(BJ)": -2.0, "r²SCAN-D4": -7.2, "LC-ωPBE-D3(BJ)": -0.2, "CCSD(T)": -6.7, "ωB97M-V in C-PCM": -9.6}, "energy_without_thermal_terms_by_ωB97M-V_kJ_per_mol": -58.3, "centre": "Si2", "centre's_charge": 1.95, "centre's_neighbours": [{"atoms": "Si2–N5", "group": "NH₂(Si), which leaves", "length_ang": 3.01, "bond_order": 0.06, "charge": -1.03, "hydrogen_bonds_accepted": 0}, {"atoms": "Si2–N1", "group": "NH₂", "length_ang": 1.709, "bond_order": 0.79, "charge": -1.03, "hydrogen_bonds_accepted": 1, "angle_from_the_leaving_atom": 76}, {"atoms": "Si2–N3", "group": "NH₂", "length_ang": 1.676, "bond_order": 0.88, "charge": -1.07, "hydrogen_bonds_accepted": 0, "angle_from_the_leaving_atom": 79}, {"atoms": "Si2–F4", "group": "F", "length_ang": 1.623, "bond_order": 0.61, "charge": -0.6, "hydrogen_bonds_accepted": 0, "angle_from_the_leaving_atom": 176}, {"atoms": "Si2–F7", "group": "F", "length_ang": 1.621, "bond_order": 0.61, "charge": -0.58, "hydrogen_bonds_accepted": 0, "angle_from_the_leaving_atom": 77}], "other_imaginary_modes_counted_as_real_per_cm": ["18i"]}, "the products' complex"]}, "net_reaction": {"about": "That bond's reaction with the neutral reagent, between separate molecules in the continuum with no explicit water, each at 1 mol/L but for water, which is pure. Against eight measured equilibria, ωB97M-V's net reactions are 28 kJ/mol (109%) too favourable for the four in which HF replaces a borate's OH, and 6 (47%) off on average for the rest. Against the NBS tables (Wagman et al., J. Phys. Chem. Ref. Data 11, Suppl. 2, 1982), ωB97M-V in SMD hydrates a lone HF 14 kJ/mol (43%) too weakly, and a water 4 kJ/mol (16%) too strongly, which by itself makes the side with HF too high.", "smiles": "F + N[Si](N)(F)N[SiH3] >> N[SiH3] + N[Si](N)(F)F", "free_energy_at_25_C_kJ_per_mol": {"ωB97M-V": -77.1, "PBE0-D3(BJ)": -72.6, "r²SCAN-D4": -81.5, "LC-ωPBE-D3(BJ)": -72.2, "CCSD(T)": -76.4, "ωB97M-V in C-PCM": -78.3}, "energy_without_thermal_terms_by_ωB97M-V_kJ_per_mol": -70.9}, "other_saddles_or_held_points": {"about": "These are the structures' own B3LYP-D4 energies, with no thermal terms, above the reactants' complex. None is on the paths above.", "list": [{"between": ["the products' complex", "intermediate 4"], "is_a_saddle": true, "energy_kJ_per_mol": -7.4, "changing_bonds_ang": ["Si–N 3.01"]}, {"between": ["intermediate 7", "intermediate 1"], "is_a_saddle": true, "energy_kJ_per_mol": 21.4, "changing_bonds_ang": ["N–H 1.53", "O–H 1.18", "O–H 1.24", "O–H 1.07"]}]}, "starts_in_the_search": 9283, "doubts": ["Some of these results are doubtful; see the notes after them."], "series": ["Si–NHSiH₃, with NH₂ or F on the centre, in which what changes is the number of F groups on the centre", "Si(NH₂)₂F–NHSiH₃ with each etchant"], "structures_ang": {"the separate cluster": ["N 1.978 -0.869 -0.623", "Si 0.960 0.347 0.002", "N 0.680 -0.005 1.632", "F 1.819 1.703 -0.305", "N -0.572 0.676 -0.695", "Si -2.114 -0.007 -0.296", "H 1.685 -1.843 -0.571", "H 2.507 -0.700 -1.476", "H 1.382 -0.459 2.212", "H -0.009 0.494 2.191", "H -0.570 1.290 -1.511", "H -3.070 0.368 -1.366", "H -2.635 0.493 1.004", "H -2.042 -1.488 -0.196"], "the reactants' complex": ["N 1.912 0.984 -1.191", "Si 0.234 0.954 -1.355", "N -0.359 2.075 -0.061", "F -0.366 1.663 -2.674", "N -0.438 -0.576 -1.240", "Si -1.841 -1.283 -1.992", "F -0.001 1.049 2.260", "O 2.299 -0.099 1.615", "O 0.690 -2.317 0.897", "O -1.433 -1.130 2.270", "H 2.403 1.874 -1.091", "H 2.475 0.325 -1.730", "H 0.116 2.988 -0.071", "H -0.216 1.657 0.937", "H 0.031 -1.206 -0.564", "H -1.473 -2.172 -3.124", "H -2.705 -0.194 -2.502", "H -2.570 -2.087 -0.983", "H -1.364 2.277 -0.153", "H 1.483 0.347 1.957", "H 2.366 0.242 0.701", "H 1.367 -1.653 1.157", "H -0.095 -2.049 1.427", "H -1.592 -1.392 3.189", "H -0.921 -0.277 2.323"], "saddle 1": ["N 1.726 -0.889 -0.318", "Si 0.949 0.594 -1.040", "N 1.905 1.931 -0.701", "F 1.182 0.272 -2.611", "N -0.723 0.587 -0.808", "Si -1.990 -0.302 -1.596", "F 0.934 0.696 1.648", "O -1.016 2.393 1.734", "O -0.699 -1.232 2.274", "O -0.046 -2.987 0.289", "H 2.607 -1.159 -0.771", "H 1.914 -0.649 0.669", "H 1.954 2.305 0.243", "H 2.101 2.625 -1.419", "H -1.030 1.180 -0.028", "H -1.365 -1.334 -2.455", "H -2.843 0.576 -2.437", "H -2.862 -0.953 -0.586", "H 1.094 -1.726 -0.289", "H -0.213 1.802 1.764", "H -0.686 3.252 1.434", "H -1.592 -0.868 2.189", "H -0.088 -0.473 2.051", "H -0.402 -2.416 1.018", "H -0.811 -3.227 -0.253"], "intermediate 1": ["N 2.190 -0.126 -0.576", "Si 1.222 0.775 0.885", "N 0.950 -0.760 1.654", "F 0.460 1.602 2.171", "N 0.141 1.483 -0.258", "Si -1.241 2.459 0.104", "F 2.643 1.559 1.198", "O -2.057 -1.050 -1.507", "O -1.760 -1.399 1.172", "O 0.475 -1.807 -2.219", "H 2.989 -0.668 -0.233", "H 2.577 0.554 -1.238", "H 1.491 -1.578 1.381", "H -2.247 -0.714 1.656", "H 0.240 1.240 -1.241", "H -0.893 3.763 0.724", "H -2.219 1.786 0.998", "H -1.922 2.738 -1.189", "H 1.595 -0.774 -1.130", "H 0.840 -0.748 2.667", "H 0.554 -2.752 -2.022", "H -0.799 -1.179 1.325", "H -2.751 -1.653 -1.813", "H -0.460 -1.576 -1.988", "H -2.019 -1.174 -0.523"], "saddle 2": ["N -1.200 -1.050 1.682", "Si -0.320 -0.455 0.036", "N 0.589 0.549 -1.145", "F -1.763 0.368 -0.290", "N -0.732 -1.932 -0.834", "Si -2.104 -2.216 -1.819", "F 1.108 -0.977 0.764", "O 1.999 2.789 -0.583", "O 2.555 1.986 1.922", "O -0.065 1.325 1.479", "H -1.117 -0.375 2.446", "H -0.801 -1.935 2.007", "H 1.441 1.957 -0.790", "H 1.362 0.010 -1.539", "H 2.671 2.827 -1.281", "H -3.386 -2.141 -1.062", "H -1.997 -3.582 -2.399", "H -2.243 -1.256 -2.952", "H -2.199 -1.212 1.527", "H 3.154 1.224 1.909", "H 2.537 2.318 0.986", "H -0.005 0.804 -1.937", "H -0.012 -2.651 -0.857", "H 0.885 1.495 1.707", "H -0.357 2.129 1.024"], "intermediate 2": ["N -1.964 -0.833 1.231", "Si -0.809 -0.005 -0.163", "N 0.263 1.022 -1.209", "F -2.254 0.754 -0.664", "N -0.953 -1.432 -1.209", "Si 0.053 -2.813 -1.234", "F 0.484 -0.657 0.736", "O 2.788 1.159 -0.350", "O 1.697 2.253 1.848", "O -0.720 1.476 1.191", "H -2.153 -0.218 2.027", "H -1.538 -1.684 1.604", "H 1.831 1.075 -0.732", "H 0.233 0.694 -2.175", "H 3.241 1.793 -0.926", "H 1.490 -2.523 -1.510", "H -0.423 -3.728 -2.309", "H 0.035 -3.583 0.044", "H -2.867 -1.100 0.833", "H 2.228 1.874 1.094", "H 2.022 1.808 2.646", "H -0.015 2.004 -1.239", "H -1.662 -1.383 -1.937", "H 0.206 1.775 1.466", "H -1.216 2.270 0.937"], "saddle 3": ["N -1.884 -0.978 1.209", "Si -0.797 0.022 -0.100", "N 0.236 1.202 -1.088", "F -2.241 0.824 -0.496", "N -0.950 -1.262 -1.313", "Si 0.104 -2.584 -1.570", "F 0.559 -0.689 0.629", "O 2.627 1.534 -0.376", "O 1.711 2.119 1.974", "O -0.666 1.325 1.372", "H -2.110 -0.446 2.054", "H -1.405 -1.830 1.513", "H 1.481 1.324 -0.735", "H 0.231 0.920 -2.071", "H 3.078 0.677 -0.385", "H 1.512 -2.188 -1.863", "H -0.389 -3.361 -2.740", "H 0.178 -3.521 -0.412", "H -2.770 -1.270 0.789", "H 2.179 1.876 1.100", "H 2.116 1.563 2.658", "H -0.142 2.152 -1.075", "H -1.712 -1.161 -1.981", "H 0.270 1.636 1.646", "H -1.217 2.116 1.259"], "intermediate 3": ["N -0.500 -0.905 1.947", "Si 0.614 -0.679 0.348", "N 1.879 -0.606 -1.152", "F 0.430 -2.359 0.046", "N -0.788 -0.325 -0.693", "Si -1.756 -1.435 -1.558", "F 1.968 -1.049 1.348", "O -1.375 2.212 1.763", "O 0.893 2.812 -1.401", "O 0.844 1.032 0.683", "H -1.046 -0.059 2.142", "H 0.046 -1.113 2.788", "H 2.857 -0.665 -0.855", "H 1.722 -1.374 -1.810", "H -1.096 2.727 2.534", "H -2.801 -0.670 -2.294", "H -1.007 -2.236 -2.569", "H -2.465 -2.427 -0.697", "H -1.169 -1.670 1.829", "H -0.535 1.870 1.370", "H 0.092 2.620 -1.911", "H 1.777 0.263 -1.683", "H -1.048 0.654 -0.790", "H 0.860 2.176 -0.645", "H 1.603 1.207 1.257"], "saddle 4": ["N 0.014 -1.182 -1.618", "Si 0.884 0.327 -0.777", "N 1.780 1.922 -0.094", "F -0.048 1.352 -1.802", "N -0.526 0.511 0.503", "Si -1.765 1.760 0.275", "F 2.080 0.275 -1.983", "O -1.642 -1.759 0.596", "O 1.812 -0.660 0.263", "O 0.462 -2.468 1.983", "H -0.408 -0.932 -2.516", "H 0.691 -1.928 -1.803", "H 1.580 2.128 0.889", "H 2.795 1.804 -0.161", "H -0.118 0.593 1.440", "H -1.176 3.101 0.068", "H -2.648 1.380 -0.846", "H -2.571 1.797 1.523", "H 1.544 2.764 -0.628", "H -1.110 -0.543 0.582", "H -0.733 -1.589 -1.025", "H -2.529 -1.710 0.979", "H 1.343 -1.263 0.877", "H 0.704 -3.379 1.763", "H -0.414 -2.301 1.511"], "intermediate 4": ["N 0.219 -1.869 0.766", "Si 0.927 -0.664 -0.551", "N 1.606 0.462 -1.991", "F 2.180 -1.748 -0.889", "N -0.592 0.544 -0.304", "Si -1.962 0.485 -1.458", "F -0.049 -1.454 -1.724", "O 0.622 1.345 2.821", "O -1.384 -0.128 2.167", "O 1.865 0.192 0.582", "H -0.231 -2.685 0.343", "H -0.483 -1.406 1.393", "H 1.353 0.108 -2.919", "H 1.303 1.440 -1.953", "H 0.404 2.275 2.663", "H -2.683 -0.788 -1.275", "H -2.858 1.614 -1.107", "H -1.473 0.670 -2.839", "H 0.971 -2.221 1.364", "H -0.243 0.831 2.651", "H -0.998 0.349 0.681", "H 2.629 0.483 -1.951", "H -0.239 1.505 -0.226", "H -2.305 0.027 2.418", "H 1.419 0.631 1.339"], "saddle 5": ["N 0.169 -1.668 0.829", "Si 0.902 -0.653 -0.530", "N 1.594 0.402 -2.044", "F 2.172 -1.737 -0.845", "N -0.632 0.659 -0.423", "Si -1.965 0.525 -1.622", "F -0.082 -1.464 -1.688", "O 0.707 1.183 2.967", "O -1.379 -0.252 2.201", "O 1.839 0.338 0.501", "H -0.306 -2.499 0.471", "H -0.672 -1.011 1.587", "H 1.336 0.001 -2.950", "H 1.311 1.386 -2.062", "H 0.471 2.121 2.926", "H -2.703 -0.725 -1.369", "H -2.864 1.683 -1.400", "H -1.403 0.604 -2.984", "H 0.905 -2.010 1.452", "H -0.148 0.689 2.804", "H -1.048 0.544 0.520", "H 2.617 0.406 -2.002", "H -0.248 1.611 -0.412", "H -2.009 -0.762 2.728", "H 1.437 0.630 1.345"], "intermediate 5": ["N -2.384 -0.999 -0.252", "Si -0.930 0.302 -0.007", "N 0.135 -0.477 -1.238", "F -1.648 1.272 -1.218", "N 0.364 1.772 0.297", "Si 1.765 1.419 1.370", "F -1.936 1.081 1.155", "O 0.045 -3.349 1.013", "O 2.174 1.120 -2.110", "O -0.215 -0.657 1.266", "H -2.049 -1.961 -0.145", "H -3.139 -0.868 0.428", "H 0.527 -1.372 -0.947", "H -0.335 -0.635 -2.130", "H 0.721 2.066 -0.621", "H 2.661 2.600 1.296", "H 2.481 0.231 0.878", "H 1.272 1.273 2.752", "H -2.809 -0.932 -1.182", "H 0.719 -3.486 0.331", "H 1.436 0.490 -1.819", "H 1.933 1.386 -3.009", "H -0.160 2.578 0.657", "H -0.607 -0.491 2.134", "H -0.022 -2.364 1.102"], "saddle 6": ["N -1.440 -0.942 0.437", "Si 0.187 -0.562 -0.526", "N 0.062 -1.784 -1.786", "F 0.954 -1.522 0.616", "N 0.121 1.163 1.543", "Si -0.327 2.773 1.048", "F -0.715 0.627 -1.318", "O 3.337 0.799 1.312", "O -2.269 -3.214 -1.395", "O 1.634 0.310 -0.754", "H -1.268 -1.239 1.401", "H -1.950 -1.711 -0.028", "H 0.819 -2.468 -1.778", "H 0.006 -1.401 -2.731", "H 1.110 1.052 1.782", "H -0.143 3.801 2.111", "H -1.761 2.759 0.674", "H 0.512 3.159 -0.109", "H -2.078 -0.143 0.472", "H 3.668 1.700 1.183", "H -2.911 -2.936 -2.065", "H -1.416 -2.743 -1.639", "H -0.425 0.793 2.325", "H 1.526 1.103 -1.298", "H 2.766 0.625 0.523"], "the products' complex": ["N -2.392 0.119 -2.220", "Si -1.073 0.891 -0.994", "N 0.214 1.797 0.131", "F -0.338 1.638 -2.362", "N 1.236 -0.157 2.189", "Si 2.856 -0.624 1.782", "F -2.105 2.245 -0.857", "O -0.022 -0.491 -1.185", "O -0.084 -2.500 0.574", "O -1.864 0.173 0.362", "H -2.349 -0.904 -2.222", "H -3.348 0.378 -1.959", "H -0.199 2.608 0.598", "H 0.584 1.169 0.873", "H 1.017 2.143 -0.402", "H 3.749 0.507 2.137", "H 3.357 -1.845 2.474", "H 2.920 -0.875 0.321", "H -2.252 0.426 -3.187", "H 0.000 -1.831 -0.157", "H 0.512 -0.857 2.012", "H -0.670 -3.185 0.222", "H 1.094 0.245 3.116", "H -1.480 -0.671 0.638", "H 0.637 -0.398 -1.885"], "saddle 7": ["N 1.747 -0.981 -2.229", "Si 0.695 -0.237 -1.093", "N 0.707 1.529 -0.838", "F -0.546 -0.032 -2.292", "N -0.438 -1.189 -0.105", "Si -1.903 -1.872 -0.752", "F 1.914 -0.402 0.175", "O -1.059 0.348 2.092", "O 1.495 0.140 2.795", "O -1.022 2.433 0.880", "H 1.443 -1.241 -3.161", "H 2.629 -1.408 -1.963", "H 1.592 1.880 -0.469", "H 0.503 2.047 -1.694", "H -0.933 -0.258 1.289", "H -1.730 -2.636 -2.015", "H -2.933 -0.828 -0.968", "H -2.422 -2.821 0.271", "H 0.051 -1.827 0.526", "H -1.115 1.404 1.567", "H 1.932 0.971 3.037", "H 1.752 -0.025 1.859", "H -0.152 0.320 2.522", "H -1.869 2.596 0.432", "H -0.336 2.089 0.133"], "intermediate 6": ["N -1.614 0.916 -2.331", "Si -0.536 0.220 -1.187", "N 0.167 -1.394 -1.315", "F 0.846 0.878 -2.011", "N -0.092 1.171 0.271", "Si 1.023 2.518 0.174", "F -1.901 -0.455 -0.289", "O 0.687 -0.511 2.131", "O -1.628 -1.685 2.094", "O 1.986 -2.059 0.597", "H -2.604 0.694 -2.354", "H -1.286 1.352 -3.186", "H 0.726 -1.533 -2.158", "H -0.500 -2.161 -1.244", "H -0.932 1.418 0.804", "H 0.927 3.240 1.471", "H 2.414 2.033 0.021", "H 0.716 3.492 -0.902", "H -1.863 -1.269 1.232", "H 1.305 -1.167 1.623", "H 0.432 0.203 1.387", "H -2.291 -1.369 2.727", "H -0.190 -1.009 2.269", "H 1.354 -1.814 -0.163", "H 2.854 -1.710 0.340"], "saddle 8": ["N -1.607 0.918 -2.324", "Si -0.537 0.201 -1.190", "N 0.162 -1.410 -1.315", "F 0.849 0.858 -2.002", "N -0.091 1.146 0.286", "Si 1.032 2.497 0.176", "F -1.904 -0.466 -0.295", "O 0.674 -0.477 2.119", "O -1.643 -1.701 2.096", "O 2.023 -2.043 0.592", "H -2.607 0.746 -2.327", "H -1.280 1.401 -3.153", "H 0.725 -1.555 -2.153", "H -0.500 -2.181 -1.232", "H -0.943 1.423 0.784", "H 0.938 3.224 1.470", "H 2.417 1.999 0.025", "H 0.713 3.457 -0.906", "H -1.876 -1.284 1.235", "H 1.302 -1.122 1.635", "H 0.388 0.246 1.323", "H -2.313 -1.390 2.725", "H -0.182 -0.991 2.268", "H 1.379 -1.814 -0.156", "H 2.880 -1.681 0.319"], "intermediate 7": ["N -0.600 -0.681 1.912", "Si -0.650 -1.185 0.251", "N -0.600 -2.722 -0.491", "F -2.362 -1.174 0.255", "N -0.720 0.242 -0.975", "Si -0.401 -0.198 -2.706", "F 1.082 -1.061 0.148", "O 0.901 2.456 -0.141", "O -0.580 2.132 2.179", "O 3.077 0.770 0.358", "H 0.261 -0.855 2.429", "H -1.407 -0.912 2.489", "H 0.265 -3.228 -0.652", "H -1.429 -3.292 -0.618", "H -1.653 0.670 -0.914", "H 0.904 -0.878 -2.768", "H -1.513 -1.054 -3.156", "H -0.375 1.076 -3.456", "H 2.422 0.040 0.353", "H 1.743 1.993 0.066", "H 0.407 2.464 0.713", "H -1.490 2.449 2.076", "H -0.640 1.141 2.078", "H -0.058 1.007 -0.694", "H 3.415 0.797 1.266"], "saddle 9": ["N -2.105 0.182 0.539", "Si -0.998 1.403 0.989", "N 0.590 0.960 1.292", "F -1.553 1.935 2.419", "N -0.085 0.540 -1.746", "Si 0.488 1.977 -2.527", "F -1.173 2.745 0.097", "O 1.323 -2.953 1.225", "O 2.199 -0.977 -0.458", "O -1.308 -2.333 1.578", "H -3.042 0.284 0.934", "H -2.179 -0.023 -0.457", "H 1.176 0.424 0.652", "H 1.132 1.462 1.992", "H -0.810 0.025 -2.249", "H -0.677 2.826 -2.873", "H 1.392 2.694 -1.597", "H 1.252 1.736 -3.786", "H 1.726 -2.889 2.103", "H 0.643 -0.119 -1.451", "H 0.367 -2.728 1.365", "H 3.161 -1.024 -0.556", "H 1.957 -1.717 0.152", "H -1.897 -2.978 1.158", "H -1.580 -1.453 1.205"]}, "notes_on_the_results": {"doubts": ["Another path's highest level is nearly as low, and its barrier differs by over 10 kJ/mol. Which of the two is taken is uncertain."]}, "run_times": ["search by a learned potential (OrbMol-v2) plus a model of solvation (25 atoms): 772 s on 32 vCPUs (AMD EPYC).", "convergence of saddles, with the descents to their ends, by B3LYP-D4 in C-PCM water, in PySCF, 11 runs (25 atoms): 294 to 677 s each on 8 vCPUs (AMD EPYC, Intel Xeon).", "relaxation of the lowest candidates by B3LYP-D4 in C-PCM water, in PySCF, 9 runs (25 atoms): 207 to 445 s each on 8 vCPUs (AMD EPYC, Intel Xeon).", "vibrations by B3LYP-D4 in C-PCM water, in PySCF, 19 runs (14 to 25 atoms): 147 to 937 s each on 16 vCPUs (AMD EPYC, Intel Xeon).", "search by a learned potential (OrbMol-v2) plus a model of solvation, 2 runs (11 to 14 atoms): 185 to 238 s each on 16 vCPUs (AMD EPYC).", "relaxation of the lowest candidates by B3LYP-D4 in C-PCM water, in PySCF, 5 runs (2 to 14 atoms): 12 to 169 s each on 4 vCPUs (AMD EPYC, Intel Xeon).", "vibrations by B3LYP-D4 in C-PCM water, in PySCF, 4 runs (2 to 11 atoms): 7 to 113 s each on 4 vCPUs (AMD EPYC).", "search by a learned potential (OrbMol-v2) plus a model of solvation, 3 runs (2 to 9 atoms): 11 to 204 s each on 4 vCPUs (AMD EPYC).", "def2-TZVPD single points in PySCF, in four functionals in SMD water, and in ωB97M-V also in C-PCM and a vacuum, 23 runs (2 to 25 atoms): 11 to 792 s each on 4 vCPUs (AMD EPYC)."]}